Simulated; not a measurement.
{"material": "β-Al₁.₅Ga₀.₅O₃/β-Al₁.₂₅In₀.₂₅Ga₀.₅O₃ on β-Al₁.₂₅In₀.₂₅Ga₀.₅O₃(001)", "family": "junctions of β-Ga₂O₃'s alloys", "design": {"substrate": "beta-Al1.25In0.25Ga0.5O3", "face": "001", "first": "beta-Al1.5Ga0.5O3", "second": "beta-Al1.25In0.25Ga0.5O3"}, "junction": "β-Al₁.₅Ga₀.₅O₃/β-Al₁.₂₅In₀.₂₅Ga₀.₅O₃ on β-Al₁.₂₅In₀.₂₅Ga₀.₅O₃(001)", "structure": "β-gallia", "substrate": "β-Al₁.₂₅In₀.₂₅Ga₀.₅O₃", "face": "(001)", "method": {"program": "dft", "version": "0.2.0 for most permittivities and relaxations of superlattices", "settings": "PAW at 520 eV. Each layer is relaxed in r²SCAN as a strained bulk crystal. Its band edges are those of a dielectric-dependent hybrid, which is PBE0 with its share of exact exchange set once to the inverse of the layer's electronic permittivity in r²SCAN. r²SCAN adds the shifts from a finer k-mesh and from spin–orbit coupling. The potentials at the atoms of an r²SCAN superlattice line up the two layers, whose middles are held while the interfaces relax, and the barriers are the mean of its two interfaces'."}, "check_against_measurements": {"summary": "The barrier for electrons was compared with 10 measured junctions of β-(Al,Ga)₂O₃ on β-Ga₂O₃ (Bhuiyan et al., 2020, 2021 and 2023; Wakabayashi et al., 2018), each a valence offset from photoemission plus measured gaps, with up to 52% Al, which was rounded to eighths. Its mean error was 0.07 eV in a value and 0.12 eV in a change between two junctions, but nine of the ten come from one laboratory and are uncertain by 0.15 to 0.2 eV, and four are on (100), which isn't offered here since its calculated value depends by up to 0.2 eV on where the alloy's cell is cut. The barrier for holes, on which the type of alignment rests, failed its check, and the face's effect, alloys with In or more Al, other substrates and the gaps are unchecked.", "properties": {"barrier for electrons": {"bar": "met", "least_change_taken_as_resolved": "0.2 eV"}}, "failed": {"barrier for holes": "an error in a change of 0.133 eV, against a bar of 0.06 and 0.125 for predicting no change"}}, "warnings": "An alloy is one small ordered cell, the interfaces are undoped, and the atoms don't vibrate. Whether a layer could be grown, or would relax its strain, separate or take another structure, is untested.", "definitions": "The barrier for electrons is the second layer's conduction edge less the first's, and that for holes is the first's valence edge less the second's. Of the four methods, the last is the result, and the only one that the check against measurements speaks of. The substrate only sets the lattice in the plane. Strain is positive under tension, against a lattice that in an alloy is interpolated linearly between calculated ones.", "barriers_from_the_first_layer_into_the_second_eV": {"r²SCAN": {"electrons": -0.556, "holes": -0.016}, "HSE06": {"electrons": -0.561, "holes": -0.04}, "dielectric-dependent hybrid": {"electrons": -0.622, "holes": -0.133}, "that hybrid with spin–orbit coupling": {"electrons": -0.621, "holes": -0.133}}, "calculated_alignment": "straddling (type I)", "layers": [{"material": "β-Al₁.₅Ga₀.₅O₃", "is_an_ordered_model_of_an_alloy": true, "strains_along_the_cell_vectors_in_the_plane_percent": [2.0, 2.14], "principal_strains_in_the_plane_percent": [2.0, 2.14], "strain_along_the_growth_percent": -1.12, "mean_bonds_A": {"Al–O": 1.95, "Al–O in tetrahedra": 1.783, "Ga–O in tetrahedra": 1.85}, "electronic_permittivity_r2scan": 3.18, "share_of_exact_exchange": 0.315, "orbitals_of_the_edges_r2scan": {"valence": {"O 2p": 0.979, "Al 3p": 0.01}, "conduction": {"O 2s": 0.298, "O 2p": 0.083, "Al 3s": 0.268, "Al 3p": 0.015, "Ga 4s": 0.334}}, "gap_eV": {"r²SCAN": 4.203, "HSE06": 5.328, "dielectric-dependent hybrid": 6.751, "that hybrid with spin–orbit coupling": 6.751}, "structure_before_relaxing_A": {"symbols": ["O", "O", "O", "O", "O", "O", "O", "O", "O", "O", "O", "O", "Al", "Al", "Al", "Al", "Al", "Ga", "Al", "Ga"], "cell": [[12.157, 0.0, 0.0], [0.0, 3.005, 0.0], [-1.353185, 0.0, 5.431773]], "positions": [[1.857055, 0.0, 0.597495], [7.935555, 1.5025, 0.597495], [5.682103, 0.0, 1.395966], [11.760603, 1.5025, 1.395966], [9.462497, 0.0, 2.373685], [3.383997, 1.5025, 2.373685], [1.341318, 0.0, 3.058088], [7.419818, 1.5025, 3.058088], [5.121711, 0.0, 4.035807], [-0.956789, 1.5025, 4.035807], [8.94676, 0.0, 4.834278], [2.86826, 1.5025, 4.834278], [7.59872, 0.0, 1.705577], [1.52022, 1.5025, 1.705577], [3.205095, 0.0, 3.726196], [9.283595, 1.5025, 3.726196], [10.785467, 0.0, 1.113513], [4.706967, 1.5025, 1.113513], [0.018348, 0.0, 4.318259], [6.096848, 1.5025, 4.318259]]}, "structure_after_relaxing_A": {"symbols": ["O", "O", "O", "O", "O", "O", "O", "O", "O", "O", "O", "O", "Al", "Al", "Al", "Al", "Al", "Ga", "Al", "Ga"], "cell": [[12.157, 0.0, 0.0], [0.0, 3.005, 0.0], [-1.406805, 0.0, 5.437576]], "positions": [[1.718758, -0.0, 0.591988], [7.901673, 1.5025, 0.622342], [5.753979, 0.0, 1.434113], [11.726575, 1.5025, 1.406656], [9.467774, 0.0, 2.342471], [3.280219, 1.5025, 2.354144], [1.282421, -0.0, 3.095105], [7.469976, 1.5025, 3.083432], [4.996216, -0.0, 4.003463], [-0.97638, 1.5025, 4.03092], [9.031437, 0.0, 4.845588], [2.848522, 1.5025, 4.815234], [7.619957, -0.0, 1.729196], [1.438269, 1.5025, 1.705593], [3.130238, 0.0, 3.70838], [9.311925, 1.5025, 3.731983], [10.812736, 0.0, 1.128491], [4.720371, 1.5025, 1.144098], [-0.062541, -0.0, 4.309085], [6.029824, 1.5025, 4.293478]]}}, {"material": "β-Al₁.₂₅In₀.₂₅Ga₀.₅O₃", "is_an_ordered_model_of_an_alloy": true, "strains_along_the_cell_vectors_in_the_plane_percent": [0.0, 0.0], "principal_strains_in_the_plane_percent": [0.0, 0.0], "strain_along_the_growth_percent": 0.24, "mean_bonds_A": {"In–O": 2.127, "Al–O": 1.951, "Al–O in tetrahedra": 1.783, "Ga–O in tetrahedra": 1.837}, "electronic_permittivity_r2scan": 3.31, "share_of_exact_exchange": 0.302, "orbitals_of_the_edges_r2scan": {"valence": {"O 2p": 0.978, "Al 3p": 0.013}, "conduction": {"O 2s": 0.277, "O 2p": 0.115, "In 5s": 0.178, "In 5p": 0.007, "Al 3s": 0.153, "Al 3p": 0.015, "Ga 4s": 0.251}}, "gap_eV": {"r²SCAN": 3.63, "HSE06": 4.727, "dielectric-dependent hybrid": 5.996, "that hybrid with spin–orbit coupling": 5.997}, "structure_before_relaxing_A": {"symbols": ["O", "O", "O", "O", "O", "O", "O", "O", "O", "O", "O", "O", "In", "Al", "Al", "Al", "Al", "Ga", "Al", "Ga"], "cell": [[12.157, 0.0, 0.0], [0.0, 3.005, 0.0], [-1.338045, 0.0, 5.584952]], "positions": [[1.85872, 0.0, 0.614345], [7.93722, 1.5025, 0.614345], [5.685994, 0.0, 1.435333], [11.764494, 1.5025, 1.435333], [9.469113, 0.0, 2.440624], [3.390613, 1.5025, 2.440624], [1.349842, 0.0, 3.144328], [7.428342, 1.5025, 3.144328], [5.132961, 0.0, 4.149619], [-0.945539, 1.5025, 4.149619], [8.960235, 0.0, 4.970607], [2.881735, 1.5025, 4.970607], [7.603474, 0.0, 1.753675], [1.524974, 1.5025, 1.753675], [3.215481, 0.0, 3.831277], [9.293981, 1.5025, 3.831277], [10.788571, 0.0, 1.144915], [4.710071, 1.5025, 1.144915], [0.030384, 0.0, 4.440037], [6.108884, 1.5025, 4.440037]]}, "structure_after_relaxing_A": {"symbols": ["O", "O", "O", "O", "O", "O", "O", "O", "O", "O", "O", "O", "In", "Al", "Al", "Al", "Al", "Ga", "Al", "Ga"], "cell": [[12.157, 0.0, 0.0], [0.0, 3.005, 0.0], [-1.33636, 0.0, 5.598608]], "positions": [[1.781895, 0.0, 0.632279], [8.02589, 1.5025, 0.440901], [5.528732, -0.0, 1.351155], [11.791018, 1.5025, 1.472352], [9.675815, -0.0, 2.553609], [3.253768, 1.5025, 2.416206], [1.29889, -0.0, 3.162443], [7.54991, 1.5025, 3.334275], [4.990582, 0.0, 4.053315], [-0.838173, 1.5025, 4.232874], [9.197922, 0.0, 5.073913], [2.820549, 1.5025, 4.861966], [7.615483, -0.0, 1.792158], [1.451341, 1.5025, 1.772795], [3.123302, 0.0, 3.749838], [9.462925, 1.5025, 3.955941], [10.890928, 0.0, 1.213238], [4.523482, 1.5025, 1.050458], [0.057184, 0.0, 4.491471], [6.00496, 1.5025, 4.37489]]}}], "superlattice": {"thicknesses_A": {"β-Al₁.₂₅In₀.₂₅Ga₀.₅O₃": 14.0, "β-Al₁.₅Ga₀.₅O₃": 13.6}, "atoms_held": [1, 4, 7, 10, 13, 16, 19, 21, 23, 25, 26, 28, 31, 34, 37, 39, 41, 44, 46, 48, 51, 53, 54, 56, 58, 60, 63, 66, 69, 72, 75, 78, 80, 82, 85, 88, 91, 93, 95, 98], "structure_before_relaxing_A": {"symbols": ["O", "O", "O", "O", "O", "O", "O", "O", "O", "O", "O", "O", "O", "O", "O", "O", "O", "O", "O", "O", "O", "O", "O", "O", "O", "O", "O", "O", "O", "O", "In", "In", "In", "Al", "Al", "Al", "Al", "Al", "Al", "Al", "Al", "Al", "Al", "Ga", "Ga", "Ga", "Al", "Al", "Ga", "Ga", "O", "O", "O", "O", "O", "O", "O", "O", "O", "O", "O", "O", "O", "O", "O", "O", "O", "O", "O", "O", "O", "O", "O", "O", "O", "O", "O", "O", "O", "O", "Al", "Al", "Al", "Al", "Al", "Al", "Al", "Al", "Al", "Al", "Al", "Al", "Ga", "Ga", "Al", "Al", "Al", "Ga", "Ga", "Ga"], "cell": [[12.157, 0.0, 0.0], [0.0, 3.005, 0.0], [5.299088, 0.0, 27.59046]], "positions": [[1.781895, 0.0, 0.632279], [12.602535, 0.0, 6.230887], [11.266175, 0.0, 11.829495], [8.02589, 1.5025, 0.440901], [6.68953, 1.5025, 6.039509], [5.35317, 1.5025, 11.638117], [5.528732, 0.0, 1.351155], [4.192372, 0.0, 6.949763], [2.856012, 0.0, 12.548371], [11.791018, 1.5025, 1.472352], [10.454658, 1.5025, 7.07096], [9.118298, 1.5025, 12.669568], [9.675815, 0.0, 2.553609], [8.339455, 0.0, 8.152217], [7.003095, 0.0, 13.750825], [3.253768, 1.5025, 2.416206], [1.917408, 1.5025, 8.014814], [12.738048, 1.5025, 13.613422], [1.29889, 0.0, 3.162443], [12.11953, 0.0, 8.761051], [7.54991, 1.5025, 3.334275], [6.21355, 1.5025, 8.932883], [4.990582, 0.0, 4.053315], [3.654222, 0.0, 9.651923], [11.318827, 1.5025, 4.232874], [9.982467, 1.5025, 9.831482], [9.197922, 0.0, 5.073913], [7.861562, 0.0, 10.672521], [2.820549, 1.5025, 4.861966], [13.641189, 1.5025, 10.460574], [7.615483, 0.0, 1.792158], [6.279123, 0.0, 7.390766], [4.942763, 0.0, 12.989374], [1.451341, 1.5025, 1.772795], [12.271981, 1.5025, 7.371403], [10.935621, 1.5025, 12.970011], [3.123302, 0.0, 3.749838], [13.943942, 0.0, 9.348446], [9.462925, 1.5025, 3.955941], [8.126565, 1.5025, 9.554549], [10.890928, 0.0, 1.213238], [9.554568, 0.0, 6.811846], [8.218208, 0.0, 12.410454], [4.523482, 1.5025, 1.050458], [3.187122, 1.5025, 6.649066], [14.007762, 1.5025, 12.247674], [12.214184, 0.0, 4.491471], [10.877824, 0.0, 10.090079], [6.00496, 1.5025, 4.37489], [4.6686, 1.5025, 9.973498], [9.831456, 0.0, 17.307296], [8.424651, 0.0, 22.744872], [3.857371, 1.5025, 17.33765], [14.607566, 1.5025, 22.775226], [13.866677, 0.0, 18.149421], [12.459872, 0.0, 23.586997], [7.682273, 1.5025, 18.121964], [6.275468, 1.5025, 23.55954], [5.423472, 0.0, 19.057779], [16.173667, 0.0, 24.495355], [11.392917, 1.5025, 19.069452], [9.986112, 1.5025, 24.507028], [10.801924, 0.0, 14.372837], [9.395119, 0.0, 19.810413], [7.988314, 0.0, 25.247989], [4.832479, 1.5025, 14.361164], [15.582674, 1.5025, 19.79874], [14.175869, 1.5025, 25.236316], [14.515719, 0.0, 15.281195], [13.108914, 0.0, 20.718771], [11.702109, 0.0, 26.156347], [8.543123, 1.5025, 15.308652], [7.136318, 1.5025, 20.746228], [5.729513, 1.5025, 26.183804], [6.39394, 0.0, 16.12332], [4.987135, 0.0, 21.560896], [15.73733, 0.0, 26.998472], [12.368025, 1.5025, 16.092966], [10.96122, 1.5025, 21.530542], [9.554415, 1.5025, 26.968118], [3.575655, 0.0, 18.444504], [14.32585, 0.0, 23.88208], [9.550967, 1.5025, 18.420901], [8.144162, 1.5025, 23.858477], [12.649741, 0.0, 14.986112], [11.242936, 0.0, 20.423688], [9.836131, 0.0, 25.861264], [6.674428, 1.5025, 15.009715], [5.267623, 1.5025, 20.447291], [16.017818, 1.5025, 25.884867], [6.768434, 0.0, 17.843799], [5.361629, 0.0, 23.281375], [12.833069, 1.5025, 17.859406], [11.426264, 1.5025, 23.296982], [9.456962, 0.0, 15.586817], [8.050157, 0.0, 21.024393], [6.643352, 0.0, 26.461969], [3.392327, 1.5025, 15.57121], [14.142522, 1.5025, 21.008786], [12.735717, 1.5025, 26.446362]]}, "structure_after_relaxing_A": {"symbols": ["O", "O", "O", "O", "O", "O", "O", "O", "O", "O", "O", "O", "O", "O", "O", "O", "O", "O", "O", "O", "O", "O", "O", "O", "O", "O", "O", "O", "O", "O", "In", "In", "In", "Al", "Al", "Al", "Al", "Al", "Al", "Al", "Al", "Al", "Al", "Ga", "Ga", "Ga", "Al", "Al", "Ga", "Ga", "O", "O", "O", "O", "O", "O", "O", "O", "O", "O", "O", "O", "O", "O", "O", "O", "O", "O", "O", "O", "O", "O", "O", "O", "O", "O", "O", "O", "O", "O", "Al", "Al", "Al", "Al", "Al", "Al", "Al", "Al", "Al", "Al", "Al", "Al", "Ga", "Ga", "Al", "Al", "Al", "Ga", "Ga", "Ga"], "cell": [[12.157, 0.0, 0.0], [0.0, 3.005, 0.0], [5.299088, 0.0, 27.59046]], "positions": [[1.757795, -0.0, 0.641587], [12.602535, 0.0, 6.230887], [11.274979, 0.0, 11.823212], [8.09348, 1.5025, 0.439361], [6.68953, 1.5025, 6.039509], [5.33773, 1.5025, 11.627173], [5.549898, -0.0, 1.409796], [4.192372, 0.0, 6.949763], [2.822381, 0.0, 12.524998], [11.778002, 1.5025, 1.462579], [10.454658, 1.5025, 7.07096], [9.12019, 1.5025, 12.648357], [9.68205, -0.0, 2.561476], [8.339455, 0.0, 8.152217], [6.967014, 0.0, 13.67821], [3.246998, 1.5025, 2.42587], [1.917408, 1.5025, 8.014814], [12.729978, 1.5025, 13.619874], [1.294777, -0.0, 3.164128], [12.11953, 0.0, 8.761051], [7.551667, 1.5025, 3.332552], [6.21355, 1.5025, 8.932883], [4.983824, -0.0, 4.070926], [3.654222, 0.0, 9.651923], [11.320275, 1.5025, 4.234691], [9.982467, 1.5025, 9.831482], [9.197922, 0.0, 5.073913], [7.856365, 0.0, 10.65657], [2.820549, 1.5025, 4.861966], [13.630246, 1.5025, 10.45223], [7.636802, 0.0, 1.783314], [6.279123, 0.0, 7.390766], [4.889308, 0.0, 12.961408], [1.439575, 1.5025, 1.779912], [12.271981, 1.5025, 7.371403], [10.940587, 1.5025, 12.959893], [3.120414, -0.0, 3.756489], [13.943942, 0.0, 9.348446], [9.462633, 1.5025, 3.956979], [8.126565, 1.5025, 9.554549], [10.876709, 0.0, 1.204861], [9.554568, 0.0, 6.811846], [8.214025, 0.0, 12.381648], [4.551639, 1.5025, 1.102703], [3.187122, 1.5025, 6.649066], [13.978631, 1.5025, 12.23995], [12.214184, 0.0, 4.491471], [10.879893, 0.0, 10.083455], [6.00496, 1.5025, 4.37489], [4.666241, 1.5025, 9.960877], [9.85022, -0.0, 17.318394], [8.424651, 0.0, 22.744872], [3.841035, 1.5025, 17.349425], [14.607566, 1.5025, 22.775226], [13.866677, 0.0, 18.149421], [12.464565, -0.0, 23.601504], [7.682273, 1.5025, 18.121964], [6.270624, 1.5025, 23.552365], [5.423472, 0.0, 19.057779], [16.190065, -0.0, 24.516047], [11.392917, 1.5025, 19.069452], [9.978255, 1.5025, 24.491461], [10.785818, 0.0, 14.352337], [9.395119, 0.0, 19.810413], [7.971062, 0.0, 25.230017], [4.837097, 1.5025, 14.506614], [15.582674, 1.5025, 19.79874], [14.198729, 1.5025, 25.221015], [14.495814, 0.0, 15.233199], [13.108914, 0.0, 20.718771], [11.660446, 0.0, 26.152821], [8.588879, 1.5025, 15.337506], [7.136318, 1.5025, 20.746228], [5.762257, 1.5025, 26.214403], [6.438934, -0.0, 16.143395], [4.987135, 0.0, 21.560896], [15.802742, -0.0, 27.054321], [12.368801, 1.5025, 16.082756], [10.96122, 1.5025, 21.530542], [9.476251, 1.5025, 26.918888], [3.575655, 0.0, 18.444504], [14.352801, -0.0, 23.885992], [9.550967, 1.5025, 18.420901], [8.127647, 1.5025, 23.853459], [12.622086, 0.0, 14.959895], [11.242936, 0.0, 20.423688], [9.80225, 0.0, 25.829562], [6.742335, 1.5025, 15.048518], [5.267623, 1.5025, 20.447291], [16.044569, 1.5025, 25.934549], [6.776611, -0.0, 17.8587], [5.361629, 0.0, 23.281375], [12.825857, 1.5025, 17.856884], [11.426264, 1.5025, 23.296982], [9.481778, -0.0, 15.597267], [8.050157, 0.0, 21.024393], [6.668237, -0.0, 26.501686], [3.333087, 1.5025, 15.608062], [14.142522, 1.5025, 21.008786], [12.715124, 1.5025, 26.354349]]}}, "run_times": ["r²SCAN relaxation of a strained layer in the DFT code, 2 runs (20 atoms): 27 to 47 s each on 16 vCPUs (AMD EPYC, Intel Xeon).", "r²SCAN bands and permittivity of a strained layer in the DFT code, 2 runs (20 atoms): 45 to 175 s each on 16 vCPUs (AMD EPYC, Intel Xeon).", "r²SCAN, HSE06, dielectric-dependent hybrid and spin–orbit levels of a strained layer in the DFT code, 2 runs (20 atoms): 86 to 163 s each on 16 vCPUs (Intel Xeon).", "r²SCAN relaxation of the superlattice (100 atoms): 55 s on 16 vCPUs (AMD EPYC)."]}